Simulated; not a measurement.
{"series": "Ions by the loss of Me from InMe₃₋ₙ(NMe2)ₙ, in the gas", "what_changes": "the number of Me ligands that NMe2 replaces, n", "about": "These values are gathered from the members' own records, and the series may have further members that aren't given here. A pair of members is compared in the methods that have both. The methods disagree on it if two put it in opposite orders, each by more than any stated margin, and it's otherwise too close to tell if one is within that margin. Signs are counted likewise. A percentage is null where the mean size is within the margin. Agreement between methods doesn't show that they're right.", "quantities": [{"quantity": "the threshold at 0 K of dissociative attachment, with the electron on what is lost, in eV", "methods_and_checks": ["A threshold is the least energy that an electron has to bring for the parts at rest, with no barrier or resonance calculated, and a negative one means that the step gives out energy. Single points in PySCF, in a triple-zeta basis with diffuse functions (quadruple zeta for CCSD(T)), on ωB97X-D3(BJ) structures, with a shared spin–orbit shift and, unless the value is vertical, zero-point energy. A member may never have been made. Each ion has the lowest form that any start reached. Other isomers weren't searched for, and may lie lower. Thresholds of attachment aren't checked against measurements."], "members": [{"member": "e⁻ + InMe3 → InMe2 + CH3⁻", "ωB97M-V": 2.68, "PBE0-D3(BJ)": 2.67, "r²SCAN-D4": 2.55, "B2GP-PLYP-D3(BJ)": 2.67, "CCSD(T)": 2.66}, {"member": "e⁻ + InMe2(NMe2) → InMe(NMe2) + CH3⁻", "ωB97M-V": 2.73, "PBE0-D3(BJ)": 2.71, "r²SCAN-D4": 2.57, "B2GP-PLYP-D3(BJ)": 2.71, "CCSD(T)": 2.69}, {"member": "e⁻ + InMe(NMe2)2 → In(NMe2)2 + CH3⁻", "ωB97M-V": 2.68, "PBE0-D3(BJ)": 2.6, "r²SCAN-D4": 2.38, "B2GP-PLYP-D3(BJ)": 2.64}], "agreement": {"margin": 0.05, "all methods": {"on_each_member's_sign": {"agree": 3, "disagree": 0}, "on_each_pair's_order": {"agree": 0, "disagree": 0, "too_close_to_tell": 3}}, "PBE0-D3(BJ) against ωB97M-V": {"on_each_member's_sign": {"agree": 3, "disagree": 0}, "on_each_pair's_order": {"agree": 0, "disagree": 0, "too_close_to_tell": 3}, "mean_difference": -0.0367, "mean_absolute_difference_as_percent_of_the_mean_size": 1.4, "mean_absolute_difference_in_changes_between_members_as_percent_of_their_mean_size": null}, "r²SCAN-D4 against ωB97M-V": {"on_each_member's_sign": {"agree": 3, "disagree": 0}, "on_each_pair's_order": {"agree": 0, "disagree": 0, "too_close_to_tell": 3}, "mean_difference": -0.197, "mean_absolute_difference_as_percent_of_the_mean_size": 7.3, "mean_absolute_difference_in_changes_between_members_as_percent_of_their_mean_size": null}, "B2GP-PLYP-D3(BJ) against ωB97M-V": {"on_each_member's_sign": {"agree": 3, "disagree": 0}, "on_each_pair's_order": {"agree": 0, "disagree": 0, "too_close_to_tell": 3}, "mean_difference": -0.0233, "mean_absolute_difference_as_percent_of_the_mean_size": 0.9, "mean_absolute_difference_in_changes_between_members_as_percent_of_their_mean_size": null}, "CCSD(T) against ωB97M-V": {"on_each_member's_sign": {"agree": 2, "disagree": 0}, "on_each_pair's_order": {"agree": 0, "disagree": 0, "too_close_to_tell": 1}, "mean_difference": -0.03, "mean_absolute_difference_as_percent_of_the_mean_size": 1.1, "mean_absolute_difference_in_changes_between_members_as_percent_of_their_mean_size": null}}}, {"quantity": "the threshold at 0 K of dissociative ionisation, in eV", "methods_and_checks": ["A threshold is the least energy that an electron has to bring for the parts at rest, with no barrier or resonance calculated, and a negative one means that the step gives out energy. Single points in PySCF, in a triple-zeta basis with diffuse functions (quadruple zeta for CCSD(T)), on ωB97X-D3(BJ) structures, with a shared spin–orbit shift and, unless the value is vertical, zero-point energy. A member may never have been made. Each ion has the lowest form that any start reached. Other isomers weren't searched for, and may lie lower. The check that follows covers only the members that are marked as within it. On 16 measured thresholds of dissociative ionisation (of halomethanes, three hydrides and three carbonyls), ωB97M-V is off by a mean of 0.25 eV (2.1%), which passes the limit of 3% that was set beforehand, as do its trends."], "members": [{"member": "e⁻ + InMe3 → InMe2⁺ + CH3 + 2 e⁻", "ωB97M-V": 8.55, "PBE0-D3(BJ)": 8.41, "r²SCAN-D4": 8.31, "B2GP-PLYP-D3(BJ)": 8.41, "CCSD(T)": 8.57}, {"member": "e⁻ + InMe2(NMe2) → InMe(NMe2)⁺ + CH3 + 2 e⁻", "ωB97M-V": 8.88, "PBE0-D3(BJ)": 8.73, "r²SCAN-D4": 8.63, "B2GP-PLYP-D3(BJ)": 8.72, "CCSD(T)": 8.87}, {"member": "e⁻ + InMe(NMe2)2 → In(NMe2)2⁺ + CH3 + 2 e⁻", "note": "The methods disagree on the spin of In(NMe2)2⁺: the triplet is lower in r²SCAN-D4, by up to 0.07 eV. The relaxed In(NMe2)2⁺ is taken as the singlet in every method.", "ωB97M-V": 9.1, "PBE0-D3(BJ)": 8.94, "r²SCAN-D4": 8.8, "B2GP-PLYP-D3(BJ)": 8.92}], "agreement": {"margin": 0.05, "all methods": {"on_each_member's_sign": {"agree": 3, "disagree": 0}, "on_each_pair's_order": {"agree": 3, "disagree": 0}}, "PBE0-D3(BJ) against ωB97M-V": {"on_each_member's_sign": {"agree": 3, "disagree": 0}, "on_each_pair's_order": {"agree": 3, "disagree": 0}, "mean_difference": -0.15, "mean_absolute_difference_as_percent_of_the_mean_size": 1.7, "mean_absolute_difference_in_changes_between_members_as_percent_of_their_mean_size": 3.6}, "r²SCAN-D4 against ωB97M-V": {"on_each_member's_sign": {"agree": 3, "disagree": 0}, "on_each_pair's_order": {"agree": 3, "disagree": 0}, "mean_difference": -0.263, "mean_absolute_difference_as_percent_of_the_mean_size": 3.0, "mean_absolute_difference_in_changes_between_members_as_percent_of_their_mean_size": 10.9}, "B2GP-PLYP-D3(BJ) against ωB97M-V": {"on_each_member's_sign": {"agree": 3, "disagree": 0}, "on_each_pair's_order": {"agree": 3, "disagree": 0}, "mean_difference": -0.16, "mean_absolute_difference_as_percent_of_the_mean_size": 1.8, "mean_absolute_difference_in_changes_between_members_as_percent_of_their_mean_size": 7.3}, "CCSD(T) against ωB97M-V": {"on_each_member's_sign": {"agree": 2, "disagree": 0}, "on_each_pair's_order": {"agree": 1, "disagree": 0}, "mean_difference": 0.005, "mean_absolute_difference_as_percent_of_the_mean_size": 0.2, "mean_absolute_difference_in_changes_between_members_as_percent_of_their_mean_size": 9.1}}}, {"quantity": "the threshold at 0 K of dissociative attachment, with the electron on what remains, in eV", "methods_and_checks": ["A threshold is the least energy that an electron has to bring for the parts at rest, with no barrier or resonance calculated, and a negative one means that the step gives out energy. Single points in PySCF, in a triple-zeta basis with diffuse functions (quadruple zeta for CCSD(T)), on ωB97X-D3(BJ) structures, with a shared spin–orbit shift and, unless the value is vertical, zero-point energy. A member may never have been made. Each ion has the lowest form that any start reached. Other isomers weren't searched for, and may lie lower. Thresholds of attachment aren't checked against measurements."], "members": [{"member": "e⁻ + InMe3 → InMe2⁻ + CH3", "ωB97M-V": 1.5, "PBE0-D3(BJ)": 1.44, "r²SCAN-D4": 1.25, "B2GP-PLYP-D3(BJ)": 1.39, "CCSD(T)": 1.39}, {"member": "e⁻ + InMe2(NMe2) → InMe(NMe2)⁻ + CH3", "ωB97M-V": 1.16, "PBE0-D3(BJ)": 1.1, "r²SCAN-D4": 0.89, "B2GP-PLYP-D3(BJ)": 1.07, "CCSD(T)": 1.08}, {"member": "e⁻ + InMe(NMe2)2 → In(NMe2)2⁻ + CH3", "ωB97M-V": 0.68, "PBE0-D3(BJ)": 0.61, "r²SCAN-D4": 0.36, "B2GP-PLYP-D3(BJ)": 0.59}], "agreement": {"margin": 0.05, "all methods": {"on_each_member's_sign": {"agree": 3, "disagree": 0}, "on_each_pair's_order": {"agree": 3, "disagree": 0}}, "PBE0-D3(BJ) against ωB97M-V": {"on_each_member's_sign": {"agree": 3, "disagree": 0}, "on_each_pair's_order": {"agree": 3, "disagree": 0}, "mean_difference": -0.0633, "mean_absolute_difference_as_percent_of_the_mean_size": 5.7, "mean_absolute_difference_in_changes_between_members_as_percent_of_their_mean_size": 1.2}, "r²SCAN-D4 against ωB97M-V": {"on_each_member's_sign": {"agree": 3, "disagree": 0}, "on_each_pair's_order": {"agree": 3, "disagree": 0}, "mean_difference": -0.28, "mean_absolute_difference_as_percent_of_the_mean_size": 25.1, "mean_absolute_difference_in_changes_between_members_as_percent_of_their_mean_size": 8.5}, "B2GP-PLYP-D3(BJ) against ωB97M-V": {"on_each_member's_sign": {"agree": 3, "disagree": 0}, "on_each_pair's_order": {"agree": 3, "disagree": 0}, "mean_difference": -0.0967, "mean_absolute_difference_as_percent_of_the_mean_size": 8.7, "mean_absolute_difference_in_changes_between_members_as_percent_of_their_mean_size": 2.4}, "CCSD(T) against ωB97M-V": {"on_each_member's_sign": {"agree": 2, "disagree": 0}, "on_each_pair's_order": {"agree": 1, "disagree": 0}, "mean_difference": -0.095, "mean_absolute_difference_as_percent_of_the_mean_size": 7.1, "mean_absolute_difference_in_changes_between_members_as_percent_of_their_mean_size": 8.8}}}]}